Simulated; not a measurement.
{"formula": "Zr2Ti4Au3N3", "space_group": "C2/c", "property": "electric field gradients and quadrupole couplings", "method": {"name": "r²SCAN", "program": "dft", "known_error": "These runs use's own PAW data, which differ from the ground state's."}, "notes": ["The gradients are for atoms at rest. Vzz is the tensor's principal value of largest size. A coupling is the size of eQVzz/h, for the isotope's tabulated quadrupole moment Q (Stone, IAEA, INDC(NDS)-0833, 2021). A site's number counts its element's sites in the structure's order.", "Spin–orbit coupling is left out, which can move the gradients at and beside Au. In our tests it moved some heavy elements' by next to nothing, and Bi's in Bi₂Se₃ by over half."], "caution": "Some of these results are doubtful; see the notes after them.", "values": {"sites": {"Zr": {"Vzz_1e21_V_per_m2": 3.88, "asymmetry": 0.32, "isotope": "91Zr", "quadrupole_coupling_size_MHz": 16.5, "highest_NQR_line_MHz": 4.86}, "Ti1": {"Vzz_1e21_V_per_m2": 0.54, "asymmetry": 0.34, "isotope": "49Ti", "quadrupole_coupling_size_MHz": 3.2, "highest_NQR_line_MHz": 0.678}, "Ti2": {"Vzz_1e21_V_per_m2": 0.58, "asymmetry": 0.27, "isotope": "49Ti", "quadrupole_coupling_size_MHz": 3.43, "highest_NQR_line_MHz": 0.73}, "Au1": {"Vzz_1e21_V_per_m2": -20.7, "asymmetry": 0.4, "Vzz_axis": "at 35° to its shortest bond (to Ti)", "isotope": "197Au", "quadrupole_coupling_size_MHz": 273, "highest_NQR_line_MHz": 140}, "Au2": {"Vzz_1e21_V_per_m2": -21.2, "asymmetry": 0.43, "Vzz_axis": "at 35° to its shortest bond (to Ti)", "isotope": "197Au", "quadrupole_coupling_size_MHz": 280, "highest_NQR_line_MHz": 145}, "N1": {"Vzz_1e21_V_per_m2": 1.24, "asymmetry": 0.53, "isotope": "14N", "quadrupole_coupling_size_MHz": 0.61, "highest_NQR_line_MHz": 0.538}, "N2": {"Vzz_1e21_V_per_m2": -0.83, "asymmetry": 0.25, "isotope": "14N", "quadrupole_coupling_size_MHz": 0.412, "highest_NQR_line_MHz": 0.334}}}, "structure": {"cell": {"a": 9.397, "b": 5.425, "c": 13.786, "beta": 103.23}, "sites": [["Zr", "8f", 0.0459, 0.0817, 0.8949], ["Ti", "8f", 0.1092, 0.4107, 0.0782], ["Ti", "8f", 0.227, 0.4195, 0.4219], ["Au", "4e", 0, 0.5045, 0.25], ["Au", "8f", 0.2061, 0.1233, 0.2507], ["N", "4c", 0.25, 0.25, 0], ["N", "8f", 0.0842, 0.2523, 0.4999]], "relaxed_in": "r²SCAN", "starting_structure": "a calculated one from the Open Quantum Materials Database"}, "ground_state": {"method": "r²SCAN", "program": "dft", "energy_above_hull_meV_per_atom": 72, "magnetic_order": "none"}, "notes_on_the_results": {"notes": ["By Löwdin's projections in the DFT code, Au1's d orbitals hold 9.57 electrons, and dxy + dx²−y² − (dxz + dyz)/2 − dz² is +0.06, with z along the axis of Vzz; Au2's d orbitals hold 9.57 electrons, and dxy + dx²−y² − (dxz + dyz)/2 − dz² is +0.07, with z along the axis of Vzz. These counts move charge from anions to cations, so they compare only between sites with like neighbours, and to about 0.03 electron. A positive imbalance makes Vzz more positive, but uneven p orbitals, which aren't counted, often outweigh it.", "The gradient at Au1 and Au2 is less sure than the known error says. Those of linear gold(I) were 11 to 38% too small, and those of square-planar gold(III) up to 1.9 mm/s off, most of all where the measured one is near zero.", "At Zr, Ti1, Ti2, N1 and N2, a coarser mesh of k-points may change the gradient by up to a quarter, or by 0.04 × 10²¹ V/m² where it is small."]}, "run_times": {"this_property": ["r²SCAN single point with electric field gradients (24 atoms, 576 k-points): 2.1 min on 16 vCPUs (Intel Xeon).", "r²SCAN single point with electric field gradients on a coarser k-mesh as a check (24 atoms, 288 k-points): 2.9 min on 4 vCPUs (Intel Xeon).", "r²SCAN single point (24 atoms, 288 k-points): 64 s on 16 vCPUs (Intel Xeon).", "Together these used 62 vCPU-minutes."]}}